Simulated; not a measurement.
{"formula": "La2MgGeO6", "space_group": "R-3", "property": "lattice thermal conductivity", "of": {"temperature_K": 600}, "method": {"name": "the phonons' Boltzmann equation with three-phonon, four-phonon and isotope scattering, and wave-like tunnelling between branches, on forces from r²SCAN", "program": "The DFT code, phono3py 4.13 and FourPhonon 1.3, with our own scripts for the force constants", "known_error": "In our test of r²SCAN near 300 K on 7 crystals with such strongly damped phonons, it was typically a factor of 1.4 from the measured value, and mostly too low."}, "notes": ["The conductivity is a mean over directions, for the perfect lattice as it is at 0 K, whether or not that survives to this temperature.", "The force constants were fitted to the forces in 142 randomly displaced supercells, with Born charges found by perturbation theory with r²SCAN.", "The strongest bonds set the cubic forces' share, which says little of a loosely held atom.", "The carriers' medians are weighted by the heat that each mode carries, and that of the free path needn't be the product of the other two. These medians follow whichever modes still carry the heat, so more scattering can raise them.", "Branches are counted from the lowest at each wavevector.", "The phonons' mesh has 1,215 wavevectors, and a listed mode's share of the heat is that of all its equivalent wavevectors together. The modes nearest Γ also stand for the longer waves that the mesh misses, so their shares, and those of the lowest frequencies, depend on the mesh. The four-phonon rates are sampled at random, so the lifetime and share of a mode that is scattered mostly that way can be far off.", "Tunnelling between branches is in the conductivity, and is left out of the shares of the heat and of the medians.", "The grains' walls are taken to scatter every phonon. The values by axis within one grain have the bulk crystal's tunnelling.", "Wavevectors q are in the reciprocal axes of the conventional cell.", "The remaining notes are on the crystal's structure and ground state.", "The gap in r²SCAN is typically 20 to 30% too narrow, by our tests."], "caution": "Some of these results are doubtful; see the notes after them.", "values": {"conductivity_W_per_m_K": 1.8, "conductivity_by_axis_W_per_m_K": {"a": 1.7, "b": 1.7, "c": 2.0}, "isotopically_pure_conductivity_W_per_m_K": 1.8, "conductivity_in_100_nm_grains_W_per_m_K": 1.7, "conductivity_by_axis_within_one_100_nm_grain_W_per_m_K": {"a": 1.6, "b": 1.6, "c": 1.9}, "frequency_below_which_heat_is_carried_in_100_nm_grains_cm-1": {"50%": 106, "90%": 527}, "percent_of_heat_by_the_lowest_three_branches_in_100_nm_grains": 47, "lattice_thermal_diffusivity_mm2_per_s": 0.54, "isochoric_heat_capacity_MJ_per_m3_K": 3.3, "heat_carriers": {"median_free_path_nm": 1.2, "median_speed_km_per_s": 2.5, "median_lifetime_ps": 0.72, "percent_of_heat_capacity_that_carries_half_the_heat": 4.1}, "frequency_below_which_heat_is_carried_cm-1": {"50%": 98, "90%": 524}, "percent_of_heat_by_frequency_cm-1": {"0 to 100": 51, "100 to 200": 17, "200 to 300": 6, "300 to 400": 8, "400 to 500": 5, "500 to 600": 12, "over 600": 2}, "percent_of_heat_by_branch": {"1": 18, "2": 25, "3": 8, "4": 4, "5": 3, "6": 3, "7 to 30": 40}, "modes_that_carry_the_most_heat": [{"branch": 2, "at": "q = (1/9, 0, 0)", "equivalent_wavevectors": 6, "frequency_cm-1": 29, "speed_km_per_s": 3.6, "lifetime_ps": 10, "percent_of_heat": 4.3}, {"branch": 2, "at": "q = (1/9, 0, 1/5)", "equivalent_wavevectors": 6, "frequency_cm-1": 34, "speed_km_per_s": 3.5, "lifetime_ps": 6.0, "percent_of_heat": 1.9}, {"branch": 1, "at": "q = (1/9, 0, 1/5)", "equivalent_wavevectors": 6, "frequency_cm-1": 32, "speed_km_per_s": 3.5, "lifetime_ps": 5.8, "percent_of_heat": 1.7}, {"branch": 1, "at": "q = (1/9, 0, 0)", "equivalent_wavevectors": 6, "frequency_cm-1": 27, "speed_km_per_s": 3.7, "lifetime_ps": 3.7, "percent_of_heat": 1.6}, {"branch": 2, "at": "q = (0, 1/9, 1/5)", "equivalent_wavevectors": 6, "frequency_cm-1": 35, "speed_km_per_s": 3.4, "lifetime_ps": 5.2, "percent_of_heat": 1.5}, {"branch": 3, "at": "q = (0, 0, 1/5)", "equivalent_wavevectors": 2, "frequency_cm-1": 34, "speed_km_per_s": 6.8, "lifetime_ps": 4.2, "percent_of_heat": 1.2}, {"branch": 1, "at": "q = (1/9, 0, 2/5)", "equivalent_wavevectors": 6, "frequency_cm-1": 44, "speed_km_per_s": 3.4, "lifetime_ps": 5.4, "percent_of_heat": 1.2}, {"branch": 3, "at": "q = (1/9, 0, 1/5)", "equivalent_wavevectors": 6, "frequency_cm-1": 59, "speed_km_per_s": 5.8, "lifetime_ps": 1.2, "percent_of_heat": 1.0}], "heat_capacity_weighted_anharmonic_linewidth_percent_of_frequency": 6.7, "cubic_forces_at_classical_thermal_displacements_percent_of_harmonic": 19, "four_phonon_percent_of_heat_carrying_phonons_scattering": 24, "tunnelling_percent_of_conductivity": 35}, "structure": {"cell": {"a": 5.521, "c": 13.334}, "sites": [["La", "6c", 0, 0, 0.2506], ["Mg", "3a", 0, 0, 0], ["Ge", "3b", 0, 0, 0.5], ["O", "18f", 0.0148, 0.4494, 0.2477]], "relaxed_in": "r²SCAN", "starting_structure": "a measured one from the Crystallography Open Database"}, "ground_state": {"method": "r²SCAN", "program": "dft", "energy_above_hull_meV_per_atom": 0, "magnetic_order": "none"}, "notes_on_the_results": {"notes": ["The conductivity would be 26% higher without four-phonon scattering, and 1% lower in the relaxation-time approximation.", "Our own correction for the longest sound waves, which phono3py's mesh samples poorly, gives 5% of the conductivity.", "Tunnelling isn't calculated again for the mean values without four-phonon scattering, with one isotope of each element and in grains, but is held at 0.61 W/(m K).", "By the fitted force constants, the lowest optical mode at Γ is 47 cm⁻¹, with 86% of its kinetic energy on O and 14% on La; and the lowest mode of the waves that double the cell, at q = (0, 1/2, 1), is 67 cm⁻¹, with 72% of its kinetic energy on La and 28% on O.", "At 600 K its phonons are strongly damped. Heat then also shifts their frequencies, which is left out, and can change the value by a third or more.", "A separate calculation of its harmonic spectrum, by frozen waves, found no imaginary mode at its own wavevectors.", "The remaining notes are on the crystal's structure and ground state.", "The crystal's relaxation began in space group R3 with 10 atoms in the primitive cell, and ended within 0.03 Å of the higher symmetry of space group R-3."]}, "run_times": {"this_property": ["Drawing of randomly displaced supercells: 2 s on 4 vCPUs (AMD EPYC).", "r²SCAN single point, 144 runs: from 14 s (30 atoms, 9 k-points) to 39 s (50 atoms, 9 k-points) on 4 vCPUs (AMD EPYC), summing to 56 min.", "r²SCAN single point, 2 runs (50 atoms, 16 k-points): 13 to 15 s each on 16 vCPUs (AMD EPYC).", "r²SCAN DFPT permittivity and Born charges with their ground state (10 atoms, 80 k-points, further k-points of its own for the field's response): 9 s on 16 vCPUs (AMD EPYC).", "phono3py and FourPhonon, phonon Boltzmann transport with three-phonon scattering and randomly sampled four-phonon processes, after a fit of force constants to given forces (10 atoms, 1,215 three-phonon q-points): 4.1 min on 16 vCPUs (AMD EPYC).", "Together these used 5.0 vCPU-hours."]}}